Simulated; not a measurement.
{"formula": "ScCo", "space_group": "Pm-3m", "property": "Bader charges", "method": {"name": "r²SCAN, with Bader's analysis of the density", "program": "our DFT code", "known_error": "In our tests on over 100 crystals, our DFT code's and VASP's mean charges of an element differed by 0.01 e in the median, and by about 0.3 e at most, in perchlorates, where our DFT code's match a calculation with all the electrons."}, "notes": ["A Bader charge is not an oxidation state: in a salt it's usually smaller, and in an alloy it also counts how the atoms share the space.", "Our own script averages the atoms' charges, and gives any maximum of the density on a bond between two like atoms of a non-metal or metalloid to those atoms.", "Electrons between the atoms, as in an electride, count as an atom's unless the density has a maximum there.", "The remaining notes are on the crystal's structure and ground state.", "r²SCAN can give a metal moments that are too large, or that the real one lacks, and can choose the wrong order."], "caution": "The crystal's structure or ground state is in some doubt; see the notes after the results.", "values": {"mean_charges_e": {"Sc": 1.42, "Co": -1.42}, "mean_basin_volumes_Å3": {"Sc": 10.7, "Co": 20.2}}, "structure": {"cell": {"a": 3.138}, "sites": [["Sc", "1a", 0, 0, 0], ["Co", "1b", 0.5, 0.5, 0.5]], "relaxed_in": "r²SCAN", "starting_structure": "a measured one from the Crystallography Open Database"}, "ground_state": {"method": "r²SCAN", "program": "our DFT code", "energy_above_hull_meV_per_atom": 0, "magnetic_order": "antiferromagnetic"}, "notes_on_the_results": {"notes": ["The remaining notes are on the crystal's structure and ground state.", "In its magnetic order, a distortion strains the crystal by up to 1.5%, which is averaged out in the structure that is given."]}, "run_times": {"this_property": ["Our DFT code, r²SCAN single point with Bader charges (4 atoms, 3,456 k-points, spin-polarised): 24 s on 4 vCPUs (AMD EPYC)."]}}